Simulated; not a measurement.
{"formula": "CoI2", "space_group": "P-3m1", "property": "relaxed structure and ground state", "method": {"name": "r²SCAN+rVV10", "program": "dft", "spin_orbit_shift_from": {"band gap": "r²SCAN+rVV10+SOC", "formation energy": "r²SCAN+rVV10+SOC"}, "in_general": "The crystal is relaxed with density functional theory in a plane-wave PAW code, using r²SCAN+rVV10, with spin. That is r²SCAN, a meta-GGA functional, with the nonlocal rVV10 term for dispersion forces. DFT starts from a learned potential's guess (PET-MAD or PET-OMat) where that lies near the starting structure, and from the starting structure too where the guess goes far. A few collinear magnetic orders are tried wherever a moment survives, and the relaxation keeps the starting symmetry unless such an order lowers it. All this is at 0 K, for perfectly ordered crystals, without zero-point energy, spin–orbit coupling or a Hubbard U."}, "caution": "Some of these results are doubtful; see the notes after them.", "values": {"volume_Å3_per_atom": 30.58, "density_g_per_cm3": 5.66, "formation_energy_eV_per_atom": -0.243, "cohesive_energy_eV_per_atom": 2.88, "band_gap_eV": 1.07, "least_direct_gap_eV": 1.09, "formation_energy_with_spin_orbit_eV_per_atom": -0.236, "band_gap_with_spin_orbit_eV": 0.94, "magnetic_order": "antiferromagnetic", "net_spin_moment_μB_per_formula_unit": 0.0, "largest_atomic_spin_moment_μB": 2.5}, "structure": {"cell": {"a": 4.013, "c": 6.579}, "sites": [["Co", "1a", 0, 0, 0], ["I", "2d", "1/3", "2/3", 0.234]], "relaxed_in": "r²SCAN+rVV10", "starting_structure": "a calculated one from the Materials Project", "before_relaxation": {"space_group": "P-3m1", "cell": {"a": 3.892, "c": 6.634}, "sites": [["Co", "1a", 0, 0, 0], ["I", "2d", "1/3", "2/3", 0.2228]]}}, "measured": ["Measured at an unlisted temperature: a = 3.960 Å and c = 6.650 Å (Wyckoff, Crystal Structures, volume 1, 1963; COD 9009100). The relaxed volume is 1.6% larger. Only the cell is compared, since that entry's coordinates are uncertain."], "notes_on_the_results": {"notes": ["Relaxed CoI₂: space group P-3m1, 3 atoms in the primitive cell, 30.58 Å³ per atom, 5.66 g/cm³", "Neighbours: Co has 6 I at 2.78 Å [CoI₆ octahedron]. I has 3 Co at 2.78 Å.", "The strongest bonds, judged by their lengths, form layers, and the shortest contact between those is I–I at 4.20 Å.", "Formation energy: −0.243 eV per atom, from ferromagnetic fcc Co (space group Fm-3m, lower in r²SCAN+rVV10 than its usual form) and solid I₂ (space group Cmce).", "Magnetism: antiferromagnetic, with no net moment. Spins are opposed in 2/3 of the Co–Co pairs at 4.01 Å. The moments within atomic spheres, whose radii are about 0.4 of each atom's shortest bond and so grow with it, are Co ±2.50, I ±0.04 μB.", "This is the lowest state found from 23 collinear starts. On one structure close to the final one, rougher runs with fewer k-points give the states these energies in meV per Co, by the share of Co–Co pairs that are opposed: this order (2/3 at 4.01 Å, all at 6.58 Å and 1/3 at 6.95 Å), −10.5; none at 4.01 Å, all at 6.58 Å and none at 6.95 Å, −8.9; 2/3 at 4.01 Å, none at 6.58 Å and 2/3 at 6.95 Å, −4.1; 2/3 at 4.01 Å, all at 6.58 Å and 2/3 at 6.95 Å, −1.5; parallel, 0. With each relaxed and with the full k-points, this state lies 10.2 meV per Co below parallel spins.", "The starting symmetry leaves electrons in a partly filled degenerate level, which this order's lower symmetry splits. Parallel spins weren't found with the same distortion, so the small difference between the two may hold more than a coupling of the spins, and isn't counted as one.", "Band gap (r²SCAN+rVV10): 1.07 eV, indirect. The least direct gap is 1.09 eV. That is in the zone of the magnetic cell, which is 4 times as large as the crystal's primitive cell and folds its bands.", "Band gap in r²SCAN+rVV10, with spin–orbit coupling: 0.94 eV, against 1.07 eV without it.", "Spin moments in μB with the coupling (and without it, on the same k-mesh), given without their signs, and started from the ground state's own along c: Co 2.49 (2.50). Orbital moments aren't counted.", "In r²SCAN+rVV10 the coupling raises the formation energy by 0.007 eV per atom, to −0.236."]}, "run_times": {"this_calculation": ["r²SCAN+rVV10 single point, 25 runs: from 3 s (3 atoms, 288 k-points, light settings) to 3.7 min (12 atoms, 18 k-points, spin-polarised) on 4 vCPUs, summing to 9.9 min.", "r²SCAN+rVV10 single point, 7 runs (12 atoms, spin-polarised, light settings): from 10 s (72 k-points) to 50 s (128 k-points) on 16 vCPUs, summing to 2.6 min.", "r²SCAN+rVV10 relaxation, 3 runs (3 atoms, spin-polarised): from 59 s (243 k-points, 5 steps) to 1.8 min (144 k-points, 8 steps) on 4 vCPUs, summing to 4.0 min.", "r²SCAN+rVV10 relaxation, 8 runs (spin-polarised): from 13 s (6 atoms, 288 k-points, 2 steps) to 17 min (12 atoms, 72 k-points, 13 steps) on 16 vCPUs, summing to 38 min.", "r²SCAN+rVV10 relaxation (12 atoms, 135 k-points, spin-polarised, 2 steps): 99 s on 32 vCPUs (AMD EPYC).", "r²SCAN+rVV10 relaxation, with its SCF unconverged, 3 runs (12 atoms, spin-polarised): from 79 s (72 k-points, 1 step) to 2.9 min (135 k-points) on 16 vCPUs, summing to 6.0 min.", "r²SCAN+rVV10 single point with band energies, 4 runs (12 atoms, 135 k-points, spin-polarised): from 62 s (bands at 21 k-points) to 6.8 min (bands at 66 k-points) on 16 vCPUs, summing to 12 min.", "r²SCAN+rVV10+SOC single point with band energies, 2 runs (12 atoms, 18 k-points): 2.0 min (bands at 14 k-points) and 12 min (with a search for the band edges over many further k-points) on 16 vCPUs (AMD EPYC).", "Together these used 21 vCPU-hours."]}}